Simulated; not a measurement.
{"formula": "SnGeSe2", "space_group": "P2_1/m", "property": "band gap", "method": {"name": "HSE06, without phonons or spin–orbit coupling, but for the values that name the coupling", "program": "dft", "known_error": "In our tests on 27 semiconductors to which it gave under 1 eV, HSE06 missed the measured gap by 0.2 eV on average."}, "notes": ["HSE06's band edges were sought on its k-mesh, at points where the ground state's bands lie at or near their edges, and where its own levels pointed to a narrower gap. So a place that symmetry doesn't fix is usually taken from those bands, and is only rough.", "The change that spin–orbit coupling makes to the gap is from HSE06 made self-consistent with it.", "Coordinates of k are in the reciprocal axes of the conventional cell."], "caution": "The crystal's structure or ground state is in some doubt; see the notes after the results.", "values": {"band_gap_eV": 0.98, "gap_type": "indirect", "valence_top_at": "near k = (0.4, 0, −0.39)", "conduction_bottom_at": "near k = (0.01, 0.36, 0.01)", "least_direct_gap_eV": 1.3, "least_direct_gap_at": "near k = (0.42, 0, −0.38)", "band_gap_with_spin_orbit_eV": 0.97, "least_direct_gap_with_spin_orbit_eV": 1.29}, "structure": {"cell": {"a": 4.562, "b": 3.962, "c": 11.282, "beta": 90.44}, "sites": [["Sn", "2e", 0.1061, 0.25, 0.1223], ["Ge", "2e", 0.3724, 0.25, 0.6207], ["Se", "2e", -0.0072, 0.25, 0.3603], ["Se", "2e", 0.4847, 0.25, 0.8444]], "relaxed_in": "r²SCAN+rVV10", "starting_structure": "a calculated one from the Open Quantum Materials Database"}, "ground_state": {"method": "r²SCAN+rVV10", "program": "dft", "energy_above_hull_meV_per_atom": 29, "band_gap_eV": 0.8, "band_gap_with_spin_orbit_eV": 0.79, "magnetic_order": "none"}, "notes_on_the_results": {"notes": ["The remaining notes are on the crystal's structure and ground state.", "Another structure of this formula, one from the Materials Project in space group Pmc2_1, lies 8 meV per atom below the crystal."]}, "run_times": {"this_property": ["HSE06 single point with band energies, 2 runs (8 atoms): 10 s (18 k-points, bands at 3 k-points) and 22 s (72 k-points, bands at 9 k-points) on 16 vCPUs (AMD EPYC).", "HSE06+SOC single point with band energies (8 atoms, 18 k-points, bands at 3 k-points): 67 s on 16 vCPUs (AMD EPYC).", "Together these used 26 vCPU-minutes."]}}